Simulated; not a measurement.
{"formula": "Zn3Te2Se", "space_group": "Cc", "property": "point defect", "of": {"defect": "F on Se's site"}, "method": {"name": "DD-RSH-CAM supercell at one k-point, with the atoms held where r²SCAN+rVV10 left them after a search in PBEsol, and corrected for its size", "program": "VASP 6.6.1, with our DFT code for the band gap and the permittivities, and pydefect 0.10.1 for the correction", "known_error": "Seventeen donors' levels were 0.19 eV from measured ones on average, but the six deeper than 0.1 eV were 0.4 off and the worst 1.7."}, "notes": ["Charges from +1 to −1 were calculated, in a supercell of 48 atoms whose images lie 11.1 Å apart. There, at one mean-value k-point, away from Γ, VASP relaxed eleven defect structures with PBEsol, and then, with r²SCAN+rVV10, the best at each charge that the defect held. A relaxation stops, often at its first step in the second functional, once it is predicted to gain under 4 meV more in the first or 8 meV in the second, and that gain is counted. One that runs out of steps may have up to 50 meV left. The size correction (after Kumagai and Oba) uses a static permittivity of 10.1 to 10.2 by axis.", "Only the nearest neighbours are listed, so longer bonds may be left out.", "The remaining notes are on the crystal's structure and ground state.", "The gap in r²SCAN+rVV10 is typically 20 to 30% too narrow, by our tests.", "With spin–orbit coupling a gap in r²SCAN+rVV10 is usually too narrow, so it needn't be nearer the real one than the gap without."], "caution": "Some of these results are doubtful; see the notes after them.", "values": {"host_band_gap_eV": 2.72, "stable_charges": [1, -1], "transition_levels": [{"charges": "+1/-1", "above_valence_band_eV": 1.71, "below_conduction_band_eV": 1.01}]}, "structure": {"cell": {"a": 7.269, "b": 12.589, "c": 7.265, "beta": 109.43}, "sites": [["Zn", "4a", 0, 0.0751, 0], ["Zn", "4a", 0.0044, 0.2396, 0.5187], ["Zn", "4a", 0.0268, 0.4165, 0.0199], ["Te", "4a", 0.3847, 0.0846, 0.1374], ["Te", "4a", 0.3854, 0.253, 0.6371], ["Se", "4a", 0.3853, 0.42, 0.1382]], "relaxed_in": "r²SCAN+rVV10", "starting_structure": "a calculated one from the Alexandria database"}, "ground_state": {"method": "r²SCAN+rVV10", "program": "our DFT code", "energy_above_hull_meV_per_atom": 13, "magnetic_order": "none"}, "notes_on_the_results": {"notes": ["VASP then ran DD-RSH-CAM on three of the defect's structures and on the perfect cell, with the atoms held. Those are the states that were stable in r²SCAN or might become so, and the hybrid hasn't tested any other charge. The valence-band top is the perfect cell's highest level, moved by r²SCAN's step from its k-point to the true top, and the gap of 2.7 eV is DD-RSH-CAM's by our DFT code. These values leave out spin–orbit coupling, which narrows the ground state's gap by 0.21 eV. DD-RSH-CAM's share of exact exchange falls from 100% at short range to 14% at long range, which is the inverse of the crystal's electronic permittivity, and is half way between at 0.4 Å.", "As the Fermi level rises through the gap, the defect's charge goes from +1 to −1. (+1/−1) lies 1.71 eV above the valence-band top and 1.01 eV below the conduction-band bottom. It takes more than one electron at once (negative U), and there the charge 0 lies 0.33 eV higher.", "Counting from the valence-band top, the study from r²SCAN+rVV10's energies, in HSE06's gap of 2.2 eV, has (+1/−1) at 1.35 eV. That puts (+1/−1) 0.87 eV below HSE06's conduction-band bottom.", "At a charge of +1, it has 3 Zn at 2.13 to 2.28 Å, where Se had 4 Zn at 2.47 Å (of which 1 Zn is now 3.86 Å away), and lies 0.7 Å off the site, and one Zn atom has moved 0.7 Å away from the defect's site. At a charge of −1, it has 3 Zn at 2.01 to 2.57 Å, where Se had 4 Zn at 2.47 Å (of which 1 Zn is now 3.14 Å away), and lies 1.1 Å off the site, and one Zn atom has moved 1.1 Å towards the defect's site.", "Not every starting structure settled in the search for a distortion that traps an electron at a charge of +1, so a lower state at a charge of 0 may have been missed."]}, "run_times": {"this_property": ["Our DFT code, r²SCAN DFPT permittivity and Born charges with their ground state (12 atoms, 60 k-points, 5×5×5 k-mesh for the density and further k-points of its own for the field's response): 9.6 min on 4 vCPUs (Intel Xeon).", "Our DFT code, RPA@r²SCAN dielectric matrix at one q-point with its ground state (12 atoms, 3 k-points, 1,308 empty bands, 150 eV screening cutoff): 34 s on 16 vCPUs (AMD EPYC).", "Our DFT code, DD-RSH-CAM single point (12 atoms, 36 k-points): 96 s on 16 vCPUs (AMD EPYC).", "Our DFT code, DD-RSH-CAM's screened stand-in single point with band energies (12 atoms, 36 k-points, bands at 2 k-points): 3.1 min on 16 vCPUs (AMD EPYC).", "Our DFT code, r²SCAN single point, 2 runs (12 atoms): 22 s (5×5×5 k-mesh) and 29 s (36 k-points) on 4 vCPUs.", "Our DFT code, r²SCAN single point with band energies, 2 runs (12 atoms, 36 k-points): 11 s (bands at 83 k-points) and 11 s (bands at 19 k-points) on 16 vCPUs (AMD EPYC).", "Our DFT code, r²SCAN single point with band energies (12 atoms, 4×4×4 k-mesh, bands at 4 k-points): 25 s on 4 vCPUs (AMD EPYC).", "Our DFT code, HSE06 single point with band energies (12 atoms, 36 k-points, bands at 2 k-points): 2.5 min on 16 vCPUs (AMD EPYC).", "Our DFT code, r²SCAN DFPT Γ-point phonons, permittivity and Born charges with their ground state (12 atoms, 60 k-points, 5×5×5 k-mesh for the density and further k-points of its own for the field's response): 3.7 min on 16 vCPUs (AMD EPYC).", "pydefect, finite-size charge corrections, 12 runs: 1 to 4 s each on 4 vCPUs (AMD EPYC), summing to 25 s.", "Its runs, timed or not, include those on the perfect crystal, and the semilocal search for the defect's structures."]}}